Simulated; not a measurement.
{"formula": "SrTa2O6", "space_group": "Pnma", "property": "relaxed structure and ground state", "method": {"name": "r²SCAN", "program": "VASP 6.6.1", "in_general": "The crystal is relaxed with density functional theory in VASP, a plane-wave PAW code, using r²SCAN, a meta-GGA functional, with spin. DFT starts from a learned potential's guess (PET-MAD or PET-OMat) where that lies near the starting structure, and from the starting structure too where the guess goes far. A few collinear magnetic orders are tried wherever a moment survives, and the relaxation keeps the starting symmetry unless such an order lowers it. All this is at 0 K, for perfectly ordered crystals, without zero-point energy, spin–orbit coupling, a Hubbard U or long-range dispersion forces. VASP gives the energies, forces and stresses, and our own optimiser moves the atoms and the cell, with the stress corrected for the finite cutoff."}, "structure": {"cell": {"a": 11.045, "b": 7.64, "c": 5.625}, "sites": [["Sr", "4c", 0.0395, 0.25, 0.0381], ["Ta", "8d", 0.1424, 0.5041, 0.5363], ["O", "4c", 0.1462, 0.25, 0.4685], ["O", "4c", 0.3702, 0.25, 0.1385], ["O", "8d", 0.0239, 0.5338, 0.282], ["O", "8d", 0.2136, 0.0494, 0.8588]], "relaxed_in": "r²SCAN", "starting_structure": "a measured one from the Crystallography Open Database", "before_relaxation": {"space_group": "Pnma", "cell": {"a": 11.013, "b": 7.632, "c": 5.621}, "sites": [["Sr", "4c", 0.0387, 0.25, 0.0377], ["Ta", "8d", 0.1426, 0.5042, 0.5362], ["O", "4c", 0.143, 0.25, 0.469], ["O", "4c", 0.371, 0.25, 0.141], ["O", "8d", 0.025, 0.533, 0.28], ["O", "8d", 0.215, 0.049, 0.859]]}}, "values": {"volume_Å3_per_atom": 13.18, "density_g_per_cm3": 7.63, "formation_energy_eV_per_atom": -3.303, "cohesive_energy_eV_per_atom": 7.13, "band_gap_eV": 3.79, "least_direct_gap_eV": 3.79, "magnetic_order": "none"}, "measured": ["Measured at an unlisted temperature: a = 11.013 Å, b = 7.632 Å and c = 5.621 Å (Zhurnal Neorganicheskoi Khimii 38, 1071, 1993; COD 1534928). The relaxed volume is 0.5% larger. In the measured cell, the relaxed fractional coordinates put every atom within 0.04 Å of its measured place."], "notes_on_the_results": {"notes": ["Relaxed SrTa₂O₆: space group Pnma, 36 atoms in the primitive cell, 13.18 Å³ per atom, 7.63 g/cm³", "Neighbours: Sr has 8 O at 2.54 to 2.69 Å [1 more O at 3.41 Å]. Ta has 6 O at 1.91 to 2.12 Å [TaO₆ octahedron, uneven bonds, angles 78 to 100°]. O1 has 2 Ta at 1.98 Å (158° apart) and 1 Sr at 2.69 Å. O2 has 2 Ta at 1.97 Å (145° apart) and 1 Sr at 2.61 Å. O3 has 2 Ta at 1.95 and 2.12 Å (102° apart) and 2 Sr at 2.54 and 2.57 Å. O4 has 2 Ta at 1.91 and 2.02 Å (139° apart) and 1 Sr at 2.66 Å. The shortest Ta–Ta distance is 3.17 Å, Sr–Ta 3.59 Å and Sr–Sr 3.94 Å.", "Formation energy: −3.303 eV per atom, from fcc Sr (space group Fm-3m, ferromagnetic in r²SCAN, unlike the real metal; the moments lower it by about 8 meV per atom), bcc Ta (space group Im-3m) and O₂ molecules.", "Magnetism: no moments survive from a start with parallel spins.", "Band gap (r²SCAN): 3.79 eV, direct, at Γ."]}, "run_times": {"this_calculation": ["The learned potential PET-MAD, first guess at the structure, which DFT may not use (36 atoms): 10 s on 4 vCPUs (AMD EPYC).", "VASP, r²SCAN single point (36 atoms, 12 k-points, spin-polarised, light settings): 39 min on 4 vCPUs (AMD EPYC).", "VASP, r²SCAN single point (36 atoms, 48 k-points): 5.3 min on 16 vCPUs (Intel Xeon).", "The learned potential PET-OMat, finite-difference Hessian to precondition DFT's relaxation (36 atoms): 12 s on 4 vCPUs (Intel Xeon).", "VASP, r²SCAN relaxation (36 atoms, 12 k-points, 2 steps): 5.1 min on 16 vCPUs (Intel Xeon).", "VASP, r²SCAN single point with band energies (36 atoms, 24 k-points, bands at 62 k-points): 13 min on 16 vCPUs (Intel Xeon).", "Together these used 8.9 vCPU-hours."]}}